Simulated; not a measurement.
{"formula": "BiSnMoO6", "space_group": "P4_2nm", "property": "refractive index and optical absorption", "method": {"name": "r²SCAN+U by independent particles, moved to HSE06's gap, without excitons, local fields, phonons or spin–orbit coupling", "program": "dft", "known_error": "We have no test on magnets, and in our tests on 54 other crystals with direct gaps over 1.2 eV, it missed the refractive index measured below the gap by 3% on average."}, "notes": ["Spin–orbit coupling, which is left out, may change the gap and this spectrum.", "The onsets share the error of HSE06's gap. In our one test on a magnet of a 4d or 5d metal HSE06's gap was about 2 eV wider than the measured one, and in 44 magnetic insulators of 3d metals it missed by 0.7 eV on average.", "The remaining notes are on the crystal's structure and ground state.", "The gap in r²SCAN+U may be too narrow, but a U on Mo or W can also open a gap in a crystal that is really a metal.", "r²SCAN+U can choose the wrong magnetic order, or give one to a crystal that really has none.", "A U can give moments to a compound with one d electron that really has none, as it does the metal SrVO₃, and VO₂, whose ions really pair."], "caution": "Some of these results are doubtful; see the notes after them.", "structure": {"cell": {"a": 4.886, "c": 9.948}, "sites": [["Bi", "2a", 0, 0, 0], ["Sn", "2a", 0, 0, 0.3417], ["Mo", "2a", 0, 0, 0.671], ["O", "4c", 0.1737, 0.1737, 0.5136], ["O", "4c", 0.2048, 0.2048, 0.8279], ["O", "4c", 0.2288, 0.2288, 0.1981]], "relaxed_in": "r²SCAN+U (U = 2.7 eV on Mo)", "starting_structure": "a calculated one from the Alexandria database"}, "values": {"refractive_index_at_long_wavelengths": 2.46, "electronic_permittivity": 6.06, "refractive_index_at_589_nm": 2.92, "refractive_index_at_589_nm_by_polarisation": {"across c": 3.01, "along c": 2.76}, "birefringence_at_long_wavelengths": 0.01, "birefringence_at_589_nm": 0.256, "abbe_number": null, "onset_of_direct_absorption_at_1_per_μm_eV": 1.95, "onset_above_band_gap_eV": 0.25, "onset_of_direct_absorption_at_10_per_μm_eV": 2.18, "direct_absorption_at_589_nm_per_μm": 8.2, "efficiency_of_an_ideal_solar_cell_0.5_μm_thick_by_direct_absorption_percent": 19.9}, "ground_state": {"method": "r²SCAN+U", "program": "dft", "energy_above_hull_meV_per_atom": 120, "magnetic_order": "ferromagnetic"}, "notes_on_the_results": {"notes": ["Every transition is moved up by 0.47 eV, which makes the least direct gap 1.95 eV, as in HSE06. The band gap in HSE06 is 1.70 eV, and without a phonon or the flip of a spin nothing is absorbed between the two.", "The transition across r²SCAN+U's least direct gap, at Γ, is forbidden or nearly so: its Kane energy 2|p|²/m is under 0.01 eV. The first transition at that point whose mean Kane energy is 1 eV or more lies 2.02 eV higher.", "Some polarisation reaches 1 per μm at 1.95 eV, and at 2.03 eV all of them do, a spread of 0.09 eV. By axis, it is first reached at 1.95 eV across c and 2.03 eV along c.", "Up to 9 eV, the mean ε₂, smoothed, has peaks of 2.5 at 2.2 eV, 5.6 at 4.6 eV, 6.3 at 5.2 eV and 5.3 at 8.4 eV.", "Light of 589 nm lies above the direct gap, so the index there is the real part of a complex one, which we haven't tested and which can change fast with the wavelength. The mean index doesn't rise from 656 nm to 486, where it is 2.78 and 2.53, so it has no Abbe number.", "Sunlight (AM1.5G) offers 22.4 mA/cm² above the band gap of 1.70 eV, of which a film 500 nm thick on a mirror, with no reflection at its front, absorbs 15.5. With only the radiative loss of a perfect absorber with that gap, a film's efficiency would be 19.9%.", "In a magnet one shift for all transitions is crude, and those within an ion's own shell, which colour many such crystals, are missing. With Bi, spin–orbit coupling could lower the edge by as much as 1.2 eV. If p, d or f levels of Bi form a band edge, spin–orbit coupling mixes them, which can brighten a weak or forbidden transition, though not one that parity forbids, and can shrink the spread between polarisations.", "HSE06 can hold up moments and open a false gap in a compound of a 4d or 5d metal that is really a metal, as many ruthenates and molybdates are."]}, "run_times": {"this_property": ["HSE06 single point with band energies, 2 runs (18 atoms, 75 k-points, bands at 5 k-points, spin-polarised): 4.8 to 6.4 min each on 16 vCPUs (Intel Xeon).", "PBEsol+U single point, 2 runs (18 atoms, 18 k-points, spin-polarised): 14 to 19 s each on 4 vCPUs.", "PBEsol+U search for the lowest filling of the orbitals (18 atoms, 18 k-points, spin-polarised, light settings): 54 s on 4 vCPUs (Intel Xeon).", "r²SCAN+U single point with independent-particle optics, 2 runs (18 atoms, 200 k-points, spin-polarised): 43 s (1 k-point for the optics, 34 empty bands) and 4.3 min (63 empty bands) on 16 vCPUs (Intel Xeon).", "Together these used 4.4 vCPU-hours."]}}